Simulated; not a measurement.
{"material": "Li(110) on MgO(001) (rock salt structure)", "family": "metal films on oxides and halides", "design": {"metal": "Li(110)", "substrate": "MgO(001)"}, "interface": "Li(110) on MgO(001) (rock salt structure)", "metal_structure": "bcc", "model": "A clean film on a clean face, at 0 K. It is strained to a common cell with at least six of its atoms to a layer, and never to a smaller one or a multiple of that, even where the two lattices match, so it usually meets the face at many different sites. The work of adhesion is the work to part them, or twice the metal's surface energy if that is less. The contact angle follows from it by the Young–Dupré equation.", "method": "r²SCAN+rVV10 with PAW at 450 eV, in the DFT code. The learned potential PET-MAD searched for the face's reconstruction and the film's placing, and DFT relaxed the lowest that it found, with the ceramic's lower half held and the film's outer layers rigid. There is no dipole correction. Each material's crystal and surface energy, and an insulator's band edges, were calculated once beforehand, and aren't among this design's timed runs.", "check_against_measurements": {"summary": "The work of adhesion was compared with published wetting, mostly read at second hand (Harding 1970, Ogino 1973, Li 1992, Gladkikh 2015, and others). Nearly all is of liquid drops, whose works were divided by 0.78, the median ratio of the liquids' measured tensions to the calculated surface energies. On 46 pairs, changes were 0.73 J/m² off, against 0.84 for predicting none, but changes of substrate alone were no better than predicting none, and Fe, Co and Ni on silica came out about 1 J/m² too low. So the least change is supported only for a change of metal. A single contact angle, fitted to all pairs, does better, at 0.60. Pairs that reacted in the laboratory were left out, though some are allowed here, such as Ti on MgO. The angle was not scored, and the height and the barrier are unchecked. Three pairs that were found later, on Y₂O₃ and BaTiO₃, were missed by 0.4 to 0.6 J/m², and leave those figures nearly as they are. Only 16 of the listed crystals were compared, so the rest are unchecked, as are films of Sb, Bi and compounds.", "properties": {"work of adhesion": {"bar": "missed, with an error in a change of 0.73 J/m² where at most 0.45 was allowed, and 73% of signs right where 80% were needed", "least_change_taken_as_resolved": "0.8 J/m²"}}, "failed": {"a work of adhesion's change between two substrates": "an error in a change of 0.68 J/m², against a bar of 0.45 and 0.60 for predicting no change"}}, "caution": "Some of these results are doubtful; see the notes after them.", "work_of_adhesion_J_per_m2": 0.93, "work_to_part_J_per_m2": 0.93, "work_to_part_before_sides_relax_J_per_m2": 1.07, "work_to_part_by_PET_MAD_J_per_m2": 0.65, "given_back_as_sides_relax_J_per_m2": {"film": 0.14, "ceramic": 0.01}, "contact_angle_degrees": 46, "metal_surface_energy_J_per_m2": 0.55, "ceramic_surface_energy_mean_of_both_faces_J_per_m2": 1.26, "first_layer_above_highest_ceramic_atom_angstrom": 1.99, "first_layer_to_nearest_ceramic_atom": {"Li–O": {"least_angstrom": 1.98, "mean_angstrom": 2.0, "film_atoms": 10, "film_atoms_near_the_least": 10, "near_means_within_angstrom": 0.35}, "Li–Mg": {"least_angstrom": 2.87, "mean_angstrom": 2.88, "film_atoms": 10, "film_atoms_near_the_least": 10, "near_means_within_angstrom": 0.35}}, "in_the_top_angstrom_of_a_cell_of_the_bare_face": "1 O and 1 Mg", "area_angstrom2": 88.0, "film_principal_strains": [0.0325, -0.0013], "angle_as_laid_between_film_shortest_in_plane_bond_and_face_shortest_repeat_degrees": 11.3, "k_mesh": [4, 2, 1], "electron_barrier_with_HSE06_edges_eV": 1.92, "ceramic_HSE06_gap_on_its_mesh_eV": 6.61, "barrier_range_over_the_middle_atoms_eV": 0.14, "barrier_definition": "The bulk's HSE06 conduction edge, lined up on the electrostatic potential at the slab's middle atoms, less the slab's r²SCAN+rVV10 Fermi level. The range is the span of those atoms' line-ups. That span is between single sites of a thin, relaxed slab, and isn't the mean's error. In 173 test designs the innermost atoms alone moved the mean by at most about 0.25 eV.", "bulk_HSE06_and_r2SCAN_edges_seconds_on_16_CPUs": 3, "registry": "Every atom of the first layer ends atop one O of the ceramic, within 0.05 Å sideways.", "structure_relaxed_by_PET_MAD": {"cell_angstrom": [[-5.933, 0.0, 0.0], [-2.966, -14.832, 0.0], [0.0, 0.0, 26.49]], "elements": ["O", "O", "O", "O", "O", "O", "O", "O", "O", "O", "Mg", "Mg", "Mg", "Mg", "Mg", "Mg", "Mg", "Mg", "Mg", "Mg", "O", "O", "O", "O", "O", "O", "O", "O", "O", "O", "Mg", "Mg", "Mg", "Mg", "Mg", "Mg", "Mg", "Mg", "Mg", "Mg", "O", "O", "O", "O", "O", "O", "O", "O", "O", "O", "Mg", "Mg", "Mg", "Mg", "Mg", "Mg", "Mg", "Mg", "Mg", "Mg", "O", "O", "O", "O", "O", "O", "O", "O", "O", "O", "Mg", "Mg", "Mg", "Mg", "Mg", "Mg", "Mg", "Mg", "Mg", "Mg", "Li", "Li", "Li", "Li", "Li", "Li", "Li", "Li", "Li", "Li", "Li", "Li", "Li", "Li", "Li", "Li", "Li", "Li", "Li", "Li", "Li", "Li", "Li", "Li", "Li", "Li", "Li", "Li", "Li", "Li", "Li", "Li", "Li", "Li", "Li", "Li", "Li", "Li", "Li", "Li"], "positions_angstrom": [[-4.45, -10.383, 5.5], [-4.45, -7.416, 5.5], [-4.45, -4.45, 5.5], [-4.45, -1.483, 5.5], [-7.416, -10.383, 5.5], [-1.483, -7.416, 5.5], [-1.483, -4.45, 5.5], [-1.483, -1.483, 5.5], [-4.45, -13.349, 5.5], [-7.416, -13.349, 5.5], [-5.933, -11.866, 5.54], [-5.933, -8.9, 5.54], [-5.933, -5.933, 5.54], [-5.933, -2.967, 5.54], [-2.966, -11.866, 5.54], [-2.966, -8.9, 5.54], [-2.966, -5.933, 5.54], [-2.966, -2.967, 5.54], [-2.966, -0.0, 5.54], [-0.0, -0.0, 5.54], [-5.933, -11.866, 7.622], [-5.933, -8.899, 7.622], [-5.933, -5.933, 7.622], [-5.933, -2.966, 7.622], [-2.966, -11.866, 7.622], [-2.966, -8.899, 7.622], [-2.966, -5.933, 7.622], [-2.966, -2.966, 7.622], [-2.966, 0.0, 7.622], [0.0, 0.0, 7.622], [-4.45, -10.383, 7.622], [-4.45, -7.416, 7.622], [-4.45, -4.45, 7.622], [-4.45, -1.483, 7.622], [-7.416, -10.383, 7.622], [-1.483, -7.416, 7.622], [-1.483, -4.45, 7.622], [-1.483, -1.483, 7.622], [-4.45, -13.349, 7.622], [-7.416, -13.349, 7.622], [-4.451, -10.384, 9.74], [-4.445, -7.416, 9.74], [-4.444, -4.449, 9.739], [-4.449, -1.484, 9.739], [-7.417, -10.384, 9.737], [-1.478, -7.415, 9.737], [-1.478, -4.449, 9.737], [-1.482, -1.484, 9.737], [-4.452, -13.351, 9.739], [-7.419, -13.351, 9.736], [-5.934, -11.866, 9.718], [-5.93, -8.899, 9.719], [-5.927, -5.934, 9.718], [-5.929, -2.967, 9.716], [-2.97, -11.866, 9.717], [-2.965, -8.899, 9.72], [-2.962, -5.934, 9.718], [-2.963, -2.967, 9.717], [-2.967, -0.0, 9.717], [-0.002, -0.0, 9.716], [-5.939, -11.868, 11.865], [-5.929, -8.898, 11.866], [-5.92, -5.929, 11.87], [-5.925, -2.965, 11.872], [-2.969, -11.868, 11.868], [-2.958, -8.899, 11.864], [-2.951, -5.93, 11.868], [-2.956, -2.964, 11.868], [-2.97, -0.001, 11.867], [-0.001, -0.001, 11.87], [-4.452, -10.383, 11.848], [-4.438, -7.416, 11.848], [-4.436, -4.448, 11.842], [-4.447, -1.484, 11.837], [-7.418, -10.384, 11.834], [-1.472, -7.414, 11.838], [-1.47, -4.447, 11.835], [-1.481, -1.483, 11.84], [-4.458, -13.351, 11.844], [-7.424, -13.351, 11.832], [-5.941, -8.892, 13.828], [-2.949, -8.906, 13.825], [-8.843, -5.929, 13.835], [-5.986, -11.87, 13.826], [-8.935, -11.879, 13.837], [-8.882, -17.793, 13.852], [-5.964, -14.836, 13.845], [-8.922, -14.837, 13.848], [-8.858, -20.754, 13.842], [-11.844, -17.795, 13.849], [-10.162, -7.45, 15.851], [-7.213, -7.367, 15.938], [-4.278, -4.525, 15.923], [-7.571, -10.422, 15.926], [-4.603, -10.348, 15.829], [-10.403, -16.211, 15.962], [-7.572, -13.437, 15.974], [-4.625, -13.274, 15.898], [-10.247, -19.181, 15.988], [-7.402, -16.407, 15.974], [-7.495, -8.905, 18.534], [-4.825, -7.422, 18.534], [-8.088, -5.939, 18.534], [-6.901, -11.872, 18.534], [-10.164, -10.388, 18.534], [-8.978, -16.322, 18.534], [-6.308, -14.838, 18.534], [-9.571, -13.355, 18.534], [-8.385, -19.288, 18.534], [-11.648, -17.805, 18.534], [-9.126, -8.164, 20.99], [-6.456, -6.68, 20.99], [-3.787, -5.197, 20.99], [-8.533, -11.13, 20.99], [-5.863, -9.647, 20.99], [-10.61, -15.58, 20.99], [-7.94, -14.097, 20.99], [-5.27, -12.613, 20.99], [-10.016, -18.546, 20.99], [-7.346, -17.063, 20.99]]}, "structure_relaxed_by_DFT": {"cell_angstrom": [[-5.933, 0.0, 0.0], [-2.966, -14.832, 0.0], [0.0, 0.0, 26.49]], "elements": ["O", "O", "O", "O", "O", "O", "O", "O", "O", "O", "Mg", "Mg", "Mg", "Mg", "Mg", "Mg", "Mg", "Mg", "Mg", "Mg", "O", "O", "O", "O", "O", "O", "O", "O", "O", "O", "Mg", "Mg", "Mg", "Mg", "Mg", "Mg", "Mg", "Mg", "Mg", "Mg", "O", "O", "O", "O", "O", "O", "O", "O", "O", "O", "Mg", "Mg", "Mg", "Mg", "Mg", "Mg", "Mg", "Mg", "Mg", "Mg", "O", "O", "O", "O", "O", "O", "O", "O", "O", "O", "Mg", "Mg", "Mg", "Mg", "Mg", "Mg", "Mg", "Mg", "Mg", "Mg", "Li", "Li", "Li", "Li", "Li", "Li", "Li", "Li", "Li", "Li", "Li", "Li", "Li", "Li", "Li", "Li", "Li", "Li", "Li", "Li", "Li", "Li", "Li", "Li", "Li", "Li", "Li", "Li", "Li", "Li", "Li", "Li", "Li", "Li", "Li", "Li", "Li", "Li", "Li", "Li"], "positions_angstrom": [[-4.45, -10.383, 5.5], [-4.45, -7.416, 5.5], [-4.45, -4.45, 5.5], [-4.45, -1.483, 5.5], [-7.416, -10.383, 5.5], [-1.483, -7.416, 5.5], [-1.483, -4.45, 5.5], [-1.483, -1.483, 5.5], [-4.45, -13.349, 5.5], [-7.416, -13.349, 5.5], [-5.933, -11.866, 5.54], [-5.933, -8.9, 5.54], [-5.933, -5.933, 5.54], [-5.933, -2.967, 5.54], [-2.966, -11.866, 5.54], [-2.966, -8.9, 5.54], [-2.966, -5.933, 5.54], [-2.966, -2.967, 5.54], [-2.966, -0.0, 5.54], [0.0, -0.0, 5.54], [-5.933, -11.866, 7.622], [-5.933, -8.899, 7.622], [-5.933, -5.933, 7.622], [-5.933, -2.966, 7.622], [-2.966, -11.866, 7.622], [-2.966, -8.899, 7.622], [-2.966, -5.933, 7.622], [-2.966, -2.966, 7.622], [-2.966, 0.0, 7.622], [0.0, 0.0, 7.622], [-4.45, -10.383, 7.622], [-4.45, -7.416, 7.622], [-4.45, -4.45, 7.622], [-4.45, -1.483, 7.622], [-7.416, -10.383, 7.622], [-1.483, -7.416, 7.622], [-1.483, -4.45, 7.622], [-1.483, -1.483, 7.622], [-4.45, -13.349, 7.622], [-7.416, -13.349, 7.622], [-4.453, -10.384, 9.722], [-4.447, -7.415, 9.722], [-4.446, -4.449, 9.723], [-4.451, -1.484, 9.722], [-7.419, -10.384, 9.719], [-1.48, -7.415, 9.719], [-1.479, -4.449, 9.722], [-1.485, -1.484, 9.723], [-4.455, -13.35, 9.722], [-7.422, -13.351, 9.721], [-5.938, -11.866, 9.716], [-5.932, -8.9, 9.716], [-5.928, -5.932, 9.716], [-5.931, -2.966, 9.717], [-2.973, -11.866, 9.716], [-2.968, -8.9, 9.716], [-2.963, -5.932, 9.716], [-2.965, -2.966, 9.717], [-2.971, -0.0, 9.716], [-0.004, -0.001, 9.717], [-5.949, -11.868, 11.82], [-5.935, -8.898, 11.818], [-5.922, -5.931, 11.826], [-5.928, -2.966, 11.827], [-2.978, -11.869, 11.823], [-2.963, -8.9, 11.817], [-2.952, -5.932, 11.823], [-2.961, -2.966, 11.827], [-2.977, -0.001, 11.825], [-0.01, -0.002, 11.826], [-4.458, -10.383, 11.82], [-4.441, -7.416, 11.817], [-4.438, -4.449, 11.815], [-4.452, -1.484, 11.813], [-7.424, -10.384, 11.804], [-1.474, -7.414, 11.802], [-1.472, -4.448, 11.81], [-1.487, -1.483, 11.812], [-4.464, -13.35, 11.813], [-7.432, -13.352, 11.807], [-5.94, -8.888, 13.801], [-2.945, -8.911, 13.797], [-8.83, -5.934, 13.811], [-6.001, -11.866, 13.802], [-8.95, -11.878, 13.822], [-8.881, -17.795, 13.832], [-5.973, -14.833, 13.827], [-8.933, -14.838, 13.829], [-8.847, -20.757, 13.83], [-11.842, -17.798, 13.831], [-10.03, -7.478, 15.909], [-7.089, -7.383, 16.013], [-4.219, -4.554, 15.984], [-7.653, -10.425, 15.985], [-4.697, -10.335, 15.869], [-10.421, -16.187, 16.015], [-7.673, -13.465, 16.031], [-4.734, -13.247, 15.97], [-10.187, -19.172, 16.03], [-7.421, -16.444, 16.018], [-7.493, -8.903, 18.553], [-4.823, -7.42, 18.553], [-8.086, -5.937, 18.553], [-6.9, -11.87, 18.553], [-10.163, -10.386, 18.553], [-8.976, -16.319, 18.553], [-6.307, -14.836, 18.553], [-9.57, -13.353, 18.553], [-8.383, -19.286, 18.553], [-11.646, -17.803, 18.553], [-9.125, -8.162, 21.01], [-6.455, -6.678, 21.01], [-3.785, -5.195, 21.01], [-8.532, -11.128, 21.01], [-5.862, -9.645, 21.01], [-10.608, -15.578, 21.01], [-7.938, -14.094, 21.01], [-5.268, -12.611, 21.01], [-10.015, -18.544, 21.01], [-7.345, -17.061, 21.01]]}, "notes_on_the_results": {"warnings": ["The first layer's atoms have moved sideways against one another by 1.1 Å in rms, so that layer has turned or rearranged under the rest of the film, and the results are for that structure. In PET-MAD this placing takes 0.65 J/m² to part, against a median of 0.65 for all 16.", "Relaxed from where they part, the two sides would give 0.99 J/m². The work to part is less, since a side lies lower when it's relaxed as it was first made."]}, "run_times": ["search of a film's placings with PET-MAD (120 atoms): 117 s on 16 vCPUs (AMD EPYC).", "r²SCAN+rVV10 relaxation of a slab, 5 runs (40 to 120 atoms): 29 to 109 s each on 16 vCPUs (AMD EPYC).", "r²SCAN+rVV10 levels of a slab (120 atoms): 46 s on 16 vCPUs (AMD EPYC)."]}